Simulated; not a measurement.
{"formula": "AgMgPt2O6", "space_group": "Cmmm", "property": "magnetic ordering temperature, exchange couplings and magnons", "method": {"name": "r²SCAN fit to collinear orders' energies, with a classical Monte Carlo", "program": "The DFT code and UppASD 6.0.2", "known_error": "Our tests had too few crystals with such spins to give its error."}, "notes": ["The couplings are from the energies of collinear orders, with the relaxed crystal held. 16 runs were made, in cells of up to 40 atoms. The k-meshes have 45 to 105 points.", "The magnons are from linear spin-wave theory without anisotropy.", "The Curie–Weiss temperature is much rougher than an ordering temperature, and can have the wrong sign where couplings compete.", "A coupling's neighbours are the number of such pairs that an atom of its first site has, on average.", "With the same couplings, quantum spins S would have mean-field and Curie–Weiss temperatures (S + 1)/S times as large as these classical ones.", "The values leave out spin–orbit coupling.", "The remaining notes are on the crystal's structure and ground state.", "r²SCAN can choose the wrong magnetic order, or give one to a crystal that really has none."], "caution": "Some of these results are doubtful; see the notes after them.", "values": {"neel_temperature_K": 29, "mean_field_temperature_K": 35, "curie_weiss_temperature_K": 16, "model_keeps_the_order": true, "magnon_bandwidth_meV": 36, "fastest_magnon_speed_km_per_s": 7.8, "slowest_magnon_speed_km_per_s": 2.7, "mean_spins_with_what_they_induce_μB": {"Ag": 1.0}, "chief_couplings": [{"pair": "Ag–Ag", "distance_Å": 6.19, "neighbours": 4, "spins": "opposed", "J_meV": -0.63}, {"pair": "Ag–Ag", "distance_Å": 6.34, "neighbours": 2, "spins": "parallel", "J_meV": -0.58}, {"pair": "Ag–Ag", "distance_Å": 6.95, "neighbours": 8, "spins": "parallel", "J_meV": 0.98}]}, "structure": {"cell": {"a": 7.218, "b": 10.057, "c": 3.171}, "sites": [["Ag", "2a", 0, 0, 0], ["Mg", "2b", 0.5, 0, 0], ["Pt", "4f", 0.25, 0.25, 0.5], ["O", "4j", 0, 0.3477, 0.5], ["O", "8p", 0.2221, 0.1292, 0]], "relaxed_in": "r²SCAN", "starting_structure": "a calculated one, made by putting other elements into a structure from the Materials Project or the Crystallography Open Database and relaxing it with the learned potential PET-OMat"}, "ground_state": {"method": "r²SCAN", "program": "dft", "energy_above_hull_meV_per_atom": 40, "magnetic_order": "antiferromagnetic"}, "notes_on_the_results": {"notes": ["They are fitted to E = −Σ J e·e over pairs of unit vectors, so a positive J favours parallel spins. There are 5 couplings, out to 7.2 Å, which take in those of longer bonds. Of the couplings, 2 are too small to tell from none, and taken as none. The fit misses the energies by 0.44 meV per spin, where those energies span 10 meV per spin. So large a misfit could hide weak couplings that matter, so the results are rough. Divalent silver is like divalent copper, for which KCuF₃ came out over four times too warm, and it has hardly been tested here.", "All of one atom's couplings add up to: Ag +9.16 meV. In such a sum each counts as positive where it favours this order. In the model, parallel spins lie 2.5 meV per spin above this order, with the structure held.", "In the model this order is stable against every small turn, so no spiral, canting or other order lies lower.", "The remaining notes are on the crystal's structure and ground state.", "Without a U, the gap in r²SCAN of a compound with moments on an open d shell can be several times too narrow."]}, "run_times": {"this_property": ["r²SCAN single point, 4 runs (20 atoms, spin-polarised): from 31 s (75 k-points) to 67 s (84 k-points) on 4 vCPUs (AMD EPYC), summing to 2.9 min.", "r²SCAN single point, 12 runs (spin-polarised): from 8 s (20 atoms, 105 k-points) to 27 s (40 atoms, 48 k-points) on 16 vCPUs (AMD EPYC), summing to 3.0 min.", "UppASD, classical Heisenberg Monte Carlo temperature scan with the model's ground state and spin waves (2 spins and 14 couplings per cell, supercells of some thousands of spins): 14 s on 16 vCPUs (Intel Xeon).", "Together these used 63 vCPU-minutes."]}}